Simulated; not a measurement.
{"formula": "PtAu2Al6", "space_group": "Immm", "property": "relaxed structure and formation energy", "method": {"name": "r²SCAN", "program": "our DFT code", "known_error": "On alloys and other crystals with few anions or none in our tests, it missed measured formation enthalpies by 0.05 eV per atom and volumes by 1.5% on average. Its competing phases and elements may have used any of our builds. Put on one zero, their energies agreed within 0.13 meV per atom in nine of ten, but about one magnetic run in fifty ended in another state."}, "notes": ["A learned potential took the relaxation's first steps, and DFT finished it. No distortion of lower symmetry was looked for, except any that an order of spins or orbitals brings, so the crystal may be unstable against one.", "The values with spin–orbit coupling rest on a further run, with no atom moved. All the others leave it out. In our tests on six compounds, our DFT code and VASP differed by 0.01 eV per atom on average in the coupling's effect on the formation energy.", "The hull is built from a list of measured and predicted phases of these elements, in the same method. Most of those were relaxed by a learned potential and then loosely by DFT, which in a few left the potential's cell as it was.", "In our tests the cohesive energies of 22 transition metals missed by 0.4 eV per atom on average, and a compound carries its elements' errors in proportion.", "The states at the Fermi level are averaged over about 0.1 eV.", "A label such as Al1 counts that element's sites, in the structure's order.", "The formation energy is relative to fcc Pt, fcc Au and fcc Al.", "Our list of phases has no other structure of this formula, so none was compared."], "structure": {"cell": {"a": 4.23, "b": 5.969, "c": 12.698}, "sites": [["Pt", "2a", 0, 0, 0], ["Au", "4i", 0, 0, 0.3333], ["Al", "4h", 0, 0.2594, 0.5], ["Al", "8l", 0, 0.2454, 0.1631]], "relaxed_in": "r²SCAN", "before_relaxation": {"source": "a calculated one from the Alexandria database", "space_group": "Immm", "cell": {"a": 4.257, "b": 6.052, "c": 12.73}, "sites": [["Pt", "2a", 0, 0, 0], ["Au", "4i", 0, 0, 0.3338], ["Al", "4h", 0, 0.2607, 0.5], ["Al", "8l", 0, 0.2452, 0.1632]]}}, "values": {"formation_energy_eV_per_atom": -0.658, "energy_above_hull_meV_per_atom": 0, "cohesive_energy_eV_per_atom": 4.44, "band_gap_eV": 0.0, "states_at_fermi_level_per_eV_per_atom": 0.32, "unenhanced_sommerfeld_coefficient_mJ_per_K2_per_mol_of_atoms": 0.76, "density_g_per_cm3": 7.78, "volume_Å3_per_atom": 17.81, "magnetic_order": "none", "formation_energy_with_spin_orbit_eV_per_atom": -0.691, "band_gap_with_spin_orbit_eV": 0.0, "states_at_fermi_level_with_spin_orbit_per_eV_per_atom": 0.33, "dimensions_of_bonding": 3, "is_polar": false, "nearest_neighbours_Å": {"Pt–Al": 2.54, "Au–Al": 2.6}, "neighbours": {"Pt": "8 Al (4 at 2.54 and 4 at 2.56 Å) [cube]", "Au": "8 Al (4 at 2.60, 2 at 2.61 and 2 at 2.62 Å) [cube]", "Al1": "2 Pt at 2.56 Å, 2 Au at 2.62 Å and 6 Al (1 at 2.87, 4 at 2.96 and 1 at 3.10 Å)", "Al2": "1 Pt at 2.54 Å, 3 Au (2 at 2.60 and 1 at 2.61 Å) and 6 Al at 2.93 to 3.06 Å"}, "lowest_mixture_of_other_formulas": [{"formula": "PtAuAl4", "space_group": "P4/mmm", "share_of_atoms": 0.667, "formation_energy_eV_per_atom": -0.735, "structure_is_from": "Alexandria"}, {"formula": "AuAl2", "space_group": "Fm-3m", "share_of_atoms": 0.333, "formation_energy_eV_per_atom": -0.483, "structure_is_from": "the Materials Project"}], "energy_above_that_mixture_meV_per_atom": -7}, "notes_on_the_results": {"notes": ["The relaxed crystal is itself among the listed phases, one from Alexandria.", "No lower state came from starting with parallel spins."]}, "run_times": {"relaxation_and_ground_state": ["The learned potential PET-MAD, first guess at the structure, which DFT may not use (9 atoms): 10 s on 4 vCPUs (AMD EPYC).", "Our DFT code, r²SCAN single point, 5 runs (9 atoms): from 10 s (72 k-points, spin-polarised) to 16 s (540 k-points) on 4 vCPUs (AMD EPYC), summing to 61 s.", "Our DFT code, r²SCAN relaxation, 2 runs (9 atoms, 5 steps): 7 s (243 k-points) and 11 s (540 k-points) on 16 vCPUs (AMD EPYC).", "Our DFT code, r²SCAN single point with band energies (9 atoms, 243 k-points, bands at 235 k-points): 7 s on 16 vCPUs (AMD EPYC).", "Our DFT code, r²SCAN single point with density of states (9 atoms, 135 k-points, 1,080-point k-mesh for the density of states): 8 s on 16 vCPUs (AMD EPYC).", "Our DFT code, r²SCAN+SOC single point with density of states (9 atoms, 135 k-points, 1,080-point k-mesh for the density of states): 17 s on 16 vCPUs (AMD EPYC).", "Together these used 18 vCPU-minutes."]}}